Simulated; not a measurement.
{"formula": "WS2", "space_group": "R3m", "property": "point defect", "of": {"defect": "V on W's site"}, "method": {"name": "r²SCAN+rVV10 supercell at one k-point, searched from several starting structures in PBEsol, corrected for its size, and set against HSE06's band edges", "program": "VASP 6.6.1, with our DFT code for the band edges and the permittivity, and pydefect 0.10.1 for the correction", "known_error": "Twenty-nine levels of Ti to Cu, nearly all in tetrahedral semiconductors, were 0.2 eV from measured ones on average, but both in gaps of over 3.5 eV were 0.8 too high; formation energies were 0.5 eV off for Schottky and Frenkel pairs, nearly all in halides, and a like calculation of neutral oxygen vacancies was 0.8 eV off."}, "notes": ["Charges from +1 to −1 were calculated, in a supercell of 48 atoms whose images lie 9.6 Å apart. There, at one mean-value k-point, away from Γ, VASP relaxed twelve defect structures with PBEsol, and then, with r²SCAN+rVV10, the best at each charge that the defect held. A relaxation stops, often at its first step in the second functional, once it is predicted to gain under 4 meV more in the first or 8 meV in the second, and that gain is counted. One that runs out of steps may have up to 50 meV left. The size correction (after Kumagai and Oba) uses a static permittivity of 5.5 to 13.4 by axis.", "Where V has a partly filled d or f shell, its levels are less sure, since r²SCAN misplaces such a shell.", "Only the nearest neighbours are listed, so longer bonds may be left out.", "The remaining notes are on the crystal's structure and ground state.", "The gap in r²SCAN+rVV10 is typically 20 to 30% too narrow, by our tests.", "With spin–orbit coupling a gap in r²SCAN+rVV10 is usually too narrow, so it needn't be nearer the real one than the gap without."], "caution": "Some of these results are doubtful; see the notes after them.", "values": {"host_band_gap_eV": 1.61, "stable_charges": [0, -1], "transition_levels": [{"charges": "0/-1", "above_valence_band_eV": 0.09, "below_conduction_band_eV": 1.51, "kind": "shallow acceptor"}], "formation_energy_with_fermi_level_at_valence_band_top_eV": {"0": 0.2, "-1": 0.29}, "formation_energy_with_fermi_level_in_mid_gap_eV": -0.51, "growth_for_these_energies": {"favours_the_defect": "most", "chemical_potentials_from_elements_at_0_K_eV": {"V": -3.08, "W": -2.63}, "in_equilibrium_with": ["solid VS₄ from the Materials Project", "solid V₅S₈ from the Materials Project"]}}, "structure": {"cell": {"a": 3.172, "c": 18.714}, "sites": [["W", "3a", 0, 0, 0], ["S", "3a", 0, 0, 0.2499], ["S", "3a", 0, 0, 0.4168]], "relaxed_in": "r²SCAN+rVV10", "starting_structure": "a measured one from the Crystallography Open Database"}, "ground_state": {"method": "r²SCAN+rVV10", "program": "our DFT code", "energy_above_hull_meV_per_atom": 0, "magnetic_order": "none"}, "notes_on_the_results": {"notes": ["Aligned by the mean electrostatic potential, HSE06's valence-band top lies 0.23 eV below r²SCAN+rVV10's, and its conduction-band bottom 0.20 eV above r²SCAN+rVV10's, whose gap is 1.18 eV with the supercell's settings. These values leave out spin–orbit coupling, which narrows the ground state's gap by 0.13 eV. Unless it is said below, a deep level stays put while those edges move, so its depth changes by that edge's shift.", "The level (0/−1) is shallow: no deeper state of its hole was found by a search that began in PBEsol, and a hydrogen-like model with a calculated band mass of 0.67 free-electron masses binds it by roughly 0.092 eV.", "At a charge of −1, it has 6 S at 2.36 Å, where W had 6 S at 2.41 Å.", "With the Fermi level at the valence-band top, the formation energy is 1.09 eV at a charge of +1. By these runs that charge is never stable, and in a larger cell the defect may not keep it.", "With the Fermi level less than 1.32 eV below the conduction-band bottom its energy is below zero, so it would form until it had pushed the Fermi level back."]}, "run_times": {"this_property": ["Our DFT code, r²SCAN single point, 2 runs (3 atoms): 2 s (196 k-points) and 3 s (722 k-points) on 4 vCPUs (AMD EPYC).", "Our DFT code, r²SCAN single point with band energies, 3 runs (3 atoms): from 3 s (196 k-points, bands at 37 k-points) to 4 s (196 k-points, bands at 151 k-points) on 4 vCPUs (AMD EPYC), summing to 10 s.", "Our DFT code, HSE06 single point with band energies (3 atoms, 432 k-points, bands at 2 k-points): 15 s on 16 vCPUs (AMD EPYC).", "Our DFT code, r²SCAN DFPT Γ-point phonons, permittivity and Born charges with their ground state (3 atoms, 338 k-points, further k-points of its own for the field's response): 11 s on 4 vCPUs (AMD EPYC).", "pydefect, finite-size charge corrections, 12 runs: 2 s each on 4 vCPUs (AMD EPYC), summing to 24 s.", "Its runs, timed or not, include those on the perfect crystal, and any on an element, but not those behind its hull of competing phases."]}}